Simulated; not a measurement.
{"formula": "Na4CdU3N8", "space_group": "R-3m", "property": "electric field gradients and quadrupole couplings", "method": {"name": "r²SCAN", "program": "dft", "known_error": "In our tests on 74 crystals, 83 quadrupole couplings of various elements lay typically 10% from the measured ones, and within 25% four times in five, though small ones can be far off."}, "notes": ["The gradients are for atoms at rest. Vzz is the tensor's principal value of largest size. A coupling is the size of eQVzz/h, for the isotope's tabulated quadrupole moment Q (Stone, IAEA, INDC(NDS)-0833, 2021). A site's number counts its element's sites in the structure's order. The gradients are calculated with harder PAW data than usual, which can change the gradients at elements other than U by about a tenth.", "Spin–orbit coupling is left out, which can move the gradients at and beside U. In our tests it moved some heavy elements' by next to nothing, and Bi's in Bi₂Se₃ by over half.", "The remaining notes are on the crystal's structure and ground state.", "One of its competing phases is an azide, and r²SCAN makes azides too stable beside N₂. So an azide can seem stable though the real one would release energy by giving off N₂.", "In our tests against measurement, r²SCAN bound U₂N₃ too strongly, by 0.12 to 0.15 eV per atom, though it had UN's formation energy right.", "With spin–orbit coupling a gap in r²SCAN is usually too narrow, so it needn't be nearer the real one than the gap without."], "caution": "Some of these results are doubtful; see the notes after them.", "values": {"sites": {"Na1": {"Vzz_1e21_V_per_m2": -1.07, "asymmetry": 0.0, "isotope": "23Na", "quadrupole_coupling_size_MHz": 2.69, "highest_NQR_line_MHz": 1.34}, "Na2": {"Vzz_1e21_V_per_m2": -0.67, "asymmetry": 0.48, "isotope": "23Na", "quadrupole_coupling_size_MHz": 1.69, "highest_NQR_line_MHz": 0.877}, "Cd": {"Vzz_1e21_V_per_m2": 9.16, "asymmetry": 0.0}, "U": {"Vzz_1e21_V_per_m2": -71.0, "asymmetry": 0.9, "Vzz_axis": "at 55° to its shortest bond (to N)"}, "N1": {"Vzz_1e21_V_per_m2": 1.11, "asymmetry": 0.0, "isotope": "14N", "quadrupole_coupling_size_MHz": 0.549, "highest_NQR_line_MHz": 0.412}, "N2": {"Vzz_1e21_V_per_m2": -1.49, "asymmetry": 0.14, "isotope": "14N", "quadrupole_coupling_size_MHz": 0.736, "highest_NQR_line_MHz": 0.578}}}, "structure": {"cell": {"a": 6.901, "c": 16.82}, "sites": [["Na", "3a", 0, 0, 0], ["Na", "9e", 0.5, 0, 0], ["Cd", "3b", 0, 0, 0.5], ["U", "9d", 0.5, 0, 0.5], ["N", "6c", 0, 0, 0.23], ["N", "18h", 0.1482, 0.8518, 0.1037]], "relaxed_in": "r²SCAN", "starting_structure": "a calculated one from the Alexandria database"}, "ground_state": {"method": "r²SCAN", "program": "dft", "energy_above_hull_meV_per_atom": 27, "magnetic_order": "none"}, "notes_on_the_results": {"notes": ["Where the asymmetry is near 1, Vzz's sign and axis say little.", "The remaining notes are on the crystal's structure and ground state.", "At its size, the gap in r²SCAN is typically 20 to 40% too narrow, by our tests, and can be under half the real one."]}, "run_times": {"this_property": ["r²SCAN single point with electric field gradients (16 atoms, 6×6×6 k-mesh, 800 eV cutoff): 2.0 min on 4 vCPUs (Intel Xeon)."]}}